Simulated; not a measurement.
{"formula": "Tl2Y2PaS6", "space_group": "C2/m", "property": "band gap", "method": {"name": "HSE06, without phonons or spin–orbit coupling", "program": "dft", "known_error": "We have no test on such magnets, and in our tests on four magnetic dioxides of actinides HSE06 missed the measured gap by 0.3 eV on average."}, "notes": ["The least direct gap is taken within one spin.", "HSE06's band edges were sought on its k-mesh, at points where the ground state's bands lie at or near their edges, and where its own levels pointed to a narrower gap. So a place that symmetry doesn't fix is usually taken from those bands, and is only rough.", "Spin–orbit coupling, which is left out, splits a partly filled f shell, and may change this gap markedly.", "Coordinates of k are in the reciprocal axes of the conventional cell.", "The remaining notes are on the crystal's structure and ground state.", "Few compounds of Pa have been made, so a missing competing phase is likelier than usual.", "A partly filled 5f shell has several states in r²SCAN, and a calculation can end in one that is up to 0.1 eV per atom above the lowest, with another gap and another ranking of the magnetic orders.", "r²SCAN puts the filled 5f levels of protactinium too high and the empty ones too low, so the real gap may be much wider than r²SCAN's.", "r²SCAN+rVV10 can choose the wrong magnetic order, or give one to a crystal that really has none."], "caution": "The crystal's structure or ground state is in some doubt; see the notes after the results.", "structure": {"cell": {"a": 6.936, "b": 12.026, "c": 7.816, "beta": 107.35}, "sites": [["Tl", "4g", 0, 0.1677, 0], ["Y", "4h", 0, 0.3336, 0.5], ["Pa", "2c", 0, 0, 0.5], ["S", "4i", 0.2639, 0, 0.3014], ["S", "8j", 0.2309, 0.1666, 0.6975]], "relaxed_in": "r²SCAN+rVV10", "starting_structure": "a calculated one from the Alexandria database"}, "values": {"band_gap_eV": 2.05, "gap_type": "indirect, but nearly direct", "valence_top_at": "zone-boundary point k = (0.5, 0.5, −0.5)", "conduction_bottom_at": "near k = (0.14, 1, −0.25)", "least_direct_gap_eV": 2.06, "least_direct_gap_at": "near k = (0.14, 1, −0.25)", "band_gap_with_spin_orbit_eV": null}, "ground_state": {"method": "r²SCAN+rVV10", "program": "dft", "energy_above_hull_meV_per_atom": 38, "band_gap_eV": 0.65, "band_gap_with_spin_orbit_eV": 0.49, "magnetic_order": "ferromagnetic", "kind_of_order_is_decided_in_this_method": false}, "notes_on_the_results": {"notes": ["Both edges belong to the majority spin.", "HSE06 with spin–orbit coupling isn't set up here for magnets. The change that the coupling makes in r²SCAN+rVV10 would leave a gap of 1.89 eV, but what it does to this partly filled shell there needn't hold in HSE06.", "The remaining notes are on the crystal's structure and ground state.", "The ground state's moments on protactinium are the spins alone, without the orbital moments that spin–orbit coupling brings. The real moments on protactinium, and their order, may be quite different, or they may vanish.", "The magnetic order is undecided, since the lowest states are too close to rank with confidence."]}, "run_times": {"this_property": ["HSE06 single point with band energies, 2 runs (11 atoms, 3×3×3 k-mesh, bands at 7 k-points, spin-polarised): 3.2 to 4.7 min each on 16 vCPUs (Intel Xeon).", "PBEsol+U single point, 2 runs (11 atoms, 12 k-points, spin-polarised): 13 to 41 s each on 4 vCPUs (Intel Xeon).", "PBEsol+U search for the lowest filling of the orbitals (11 atoms, 12 k-points, spin-polarised, light settings): 35 s on 4 vCPUs (Intel Xeon).", "Together these used 2.2 vCPU-hours."]}}